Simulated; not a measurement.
{"formula": "Sr3CoFe2O9", "space_group": "C2/m", "property": "magnetic moments under pressure", "method": {"name": "r²SCAN+U (U = 2.3 eV on Co and 2.5 eV on Fe), from cells of slightly less and more volume with the shape and atoms relaxed, at 0 K", "program": "dft", "known_error": "In our tests of r²SCAN on three strongly magnetic metals, the net moment's fall with pressure was within 12% of the measured one in two of them, but three times too small in YFe₂, and in 29 crystals whose d ln m/d ln V was 1 or more, another meta-GGA found no magnetic order in half, and typically differed by a factor of two in the rest."}, "notes": ["The remaining notes are on the crystal's structure and ground state.", "r²SCAN+U can choose the wrong magnetic order, or give one to a crystal that really has none.", "With a U, an order of the d orbitals can distort a crystal far more than it really does."], "caution": "The crystal's structure or ground state is in some doubt; see the notes after the results.", "structure": {"cell": {"a": 9.408, "b": 5.467, "c": 6.664, "beta": 90.92}, "sites": [["Sr", "2a", 0, 0, 0], ["Sr", "4i", 0.3348, 0, 0.3335], ["Co", "2c", 0, 0, 0.5], ["Fe", "4i", 0.3336, 0, 0.8335], ["O", "2b", 0, 0.5, 0], ["O", "4e", 0.25, 0.25, 0], ["O", "4i", 0.1528, 0, 0.6656], ["O", "8j", 0.092, 0.2579, 0.331]], "relaxed_in": "r²SCAN+U (U = 2.3 eV on Co and 2.5 eV on Fe)", "starting_structure": "a calculated one from the Alexandria database"}, "values": {"log_moment_slope_with_log_volume": 0.27, "hydrostatic_bulk_modulus_GPa": 149}, "ground_state": {"method": "r²SCAN+U", "program": "dft", "energy_above_hull_meV_per_atom": 21, "magnetic_order": "ferromagnetic"}, "notes_on_the_results": {"notes": ["With 2% less and more volume (steps of 0.02 in ln V), and the shape and atoms relaxed, in the same magnetic order, the pressure changes by +3.15 and −2.82 GPa, which is a bulk modulus of 149 GPa. Each 1% of volume changes a by 0.35%, b by 0.33% and c by 0.32%, and the angles too.", "The integral of the spin density's size, which is 0.79 μB per atom, changes by −0.53% when squeezed and by +0.54% when stretched, so d ln m/d ln V is 0.27. The net moment doesn't change.", "The remaining notes are on the crystal's structure and ground state.", "The crystal's relaxation began in space group P-3m1 with 15 atoms in the primitive cell, and didn't keep that symmetry.", "The crystal comes out as a metal with its U, which suits insulators: a U favours moments, and an order of charges or orbitals that would open a gap can be missed."]}, "run_times": {"this_property": ["r²SCAN+U relaxation in a fixed cell, 7 runs (15 atoms, 486 k-points, spin-polarised): from 43 s (1 step) to 2.2 min (6 steps) on 16 vCPUs, summing to 10 min."]}}